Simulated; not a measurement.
{"film": "amorphous InGaZnO₄ (cooled at 270 K/ps)", "defect": "one H in an oxygen vacancy", "method": "Plane-wave PAW DFT in VASP 6.6.1, with the potentials In_d, Ga_d_GW, Zn, O and H, at 450 eV, in a periodic amorphous cell of about 72 metal atoms, made self-consistent at the one k-point (¼, ¼, ¼). Each run begins with a rough one in PBEsol, which in a charged cell gives a BRMIX warning, as it starts from neutral atoms. Every run is a single point at a structure that r²SCAN relaxed in our DFT code, in a cell that a learned potential had quenched. A defect's structure is a minimum from a search about one site. It needn't be the lowest there, nor its charge the stable one. The cell has one defect for about 100 O, and a uniform background cancels any charge. Its O are matched to the perfect film's by the least movement, which also names any vacant site, and a distance from the defect is from the nearest of that site and its H. r²SCAN and LAK are meta-GGAs, and HSE06 is a screened hybrid. A hyperfine coupling, as ESR or ENDOR sees it, is between the cell's one unpaired electron and a nucleus, with the atoms at rest, scalar relativity and no spin–orbit coupling. It has an isotropic (Fermi contact) part and a dipolar one, and its principal values include both. The core's polarisation is included for O, and left out for the metals. The nuclear g-factors are 5.586 for ¹H, −0.758 for ¹⁷O, 1.231 for ¹¹⁵In, 1.344 for ⁶⁹Ga and 0.350 for ⁶⁷Zn, from PySCF's table. An atom's spin is that within its own sphere, so the atoms' spins add up to less than one, and H's small sphere holds only about 37% of a neutral H atom's. The spread is the share of the atoms over which the spin lies, by the participation ratio of their spins' sizes. The pattern's standard deviation is that in field of all the ESR lines together, resolved splittings included, from the couplings of all the cell's In, Ga and H, taken as those isotopes, over all directions, at a g of 2 and in a much greater field. It isn't one line's width, and where one nucleus gives most of it, ESR may see separate lines. In, Ga and Zn count as bonded to O within 2.65, 2.35 and 2.5 Å, and to H within 2.45, 2.2 and 2.25, and H to O within 1.3.", "film's_making": "The film is modelled by 8 cubic, periodic and stoichiometric cells of 168 atoms, with no surface and no hydrogen of their own. A learned potential cooled each from a melt, at 270 K/ps from 1,900 to 700 K, at no pressure. r²SCAN relaxed the cells to zero pressure, though a cube keeps a shear stress of about 1 GPa, and aged them: it put a vacancy (neutral, and +2) or a proton at each O, or a hydride beside each metal atom, relaxed, undid that and relaxed again, and kept any form that was over 0.04 eV lower with no O–O or metal–metal bond. A wider search can still find lower ones. A sputtered or ALD film isn't made so, and its structure may differ.", "known_errors": "Such a form is almost never the stable one, and many sites have none. Of about 2,100, 99% lay over the mean of the two neighbouring charges in HSE06, and a neutral H atom by 1.7 to 3.2 eV. In eight small radicals in r²SCAN, each element's largest principal values were on average within 3% of those of PySCF with all electrons. In another, whose spin lies in a p orbital of O, r²SCAN's isotropic part there was 50% too large, and HSE06's 4%. At a Zn with spin in its d shell, the core's term that is left out can exceed the isotropic coupling. In six defects' cells in r²SCAN, four k-points moved the largest isotropic coupling by at most 3%, though in three the gap closed, so a larger cell, which wasn't tried, might not hold the electron so. LAK's and HSE06's values are at r²SCAN's structure, and would differ at their own. No second code has repeated a film.", "lab_check": "Against the largest principal values at ten nuclei, of interstitial Zn in ZnSe, H in CaF₂, muonium in MgO and the radicals ZnH, GaO and InO, HSE06's median miss was 5%, with eight within 30%, which passes our bars of 15% and three quarters. r²SCAN's was 5%, and LAK's 6%. But the only Ga and In among them, in GaO and InO, were 46 and 68% too small in HSE06, 30 and 44% in r²SCAN, and 10 and 12% in LAK. We found no measured coupling of a vacancy, or in a film.", "series": "Hyperfine couplings: single H atoms in oxygen vacancies in amorphous InGaZnO₄ (cooled at 270 K/ps)", "cell": {"name": "cell 4, site 121", "atoms_with_no_defect": "In24 Ga24 Zn24 O96", "side_Å": 12.87, "film's_density_g/cm³": 5.75}, "charge": "0", "hydrogen_is": "H on metal", "metals_about_the_vacant_site_in_the_perfect_film": "InGaZn", "atoms_within_4_Å_of_the_defect_or_described_below,_by_their_numbers_in_this_cell,_xyz_in_Å": "the vacant site: 1.09 1.20 2.53; H 167: 0.00 0.00 0.00; Zn 71: 1.48 2.82 2.45; Zn 62: -0.23 1.64 -0.30; In 2: 0.04 -0.44 -1.89; In 21: 2.18 0.78 4.26; Ga 42: 0.91 -1.14 1.69; O 108: -0.91 -0.98 1.99; O 109: 1.57 -1.05 3.38; O 150: 2.30 -0.71 0.58; O 124: 1.34 1.24 -1.71; O 164: -1.68 1.76 1.02; O 116: 2.55 2.47 0.70; O 119: -1.48 -1.87 -1.20; Ga 39: -1.89 -1.83 0.65; O 115: -1.73 1.06 -1.92; Zn 50: 2.88 0.83 -0.46; O 85: -0.19 4.02 2.68; O 89: 0.49 0.44 5.57; O 92: 1.02 -2.22 -2.20; O 86: 3.61 2.19 4.69; O 148: -3.33 -0.72 0.87; O 76: 1.30 -3.00 1.29; O 112: 2.56 4.42 2.59; In 23: -2.59 0.54 2.43; O 152: -0.13 3.58 -0.42; O 97: -2.18 1.84 4.15; In 0: -3.40 1.38 -0.55; Ga 32: 2.85 -2.55 0.17; Zn 57: -1.04 1.49 5.79; O 137: 0.10 0.36 -3.93; In 14: 1.92 4.02 -0.63; In 1: 0.97 5.84 2.63", "about_this_form": ["The perfect film here is a lower form of the cell, to which the search for this defect led."], "electrons": "one more than O²⁻, OH⁻, H⁻ and H₂ need", "spin's_spread": {"r²SCAN": 0.046, "LAK": 0.046, "HSE06": 0.041}, "atom_with_the_most_spin_in_its_sphere": {"r²SCAN": "Zn 71", "LAK": "Zn 71", "HSE06": "Zn 71"}, "nuclei,_which_are_any_H_and_the_atoms_with_the_most_spin_or_contact_density": [{"nucleus": "¹H of atom 167", "neighbours_(and_how_many_O_each_metal_has)": "Zn at 1.69 Å (4 O), In at 1.94 Å (5 O); nearest O at 2.39 and 2.48 Å", "spin_in_s,_p_and_d": {"r²SCAN": "0.003 0.000 0.000", "LAK": "0.002 0.000 0.000", "HSE06": "0.002 0.000 0.000"}, "isotropic_coupling_MHz": {"r²SCAN": 10.5, "LAK": 8.5, "HSE06": 6.8}, "principal_values_MHz": {"r²SCAN": [9.6, 9.7, 12.2], "LAK": [7.6, 7.7, 10.2], "HSE06": [5.9, 6.0, 8.6]}}, {"nucleus": "⁶⁷Zn of atom 71", "neighbours": "O at 1.94, 2.07 and 2.08 Å; nearest metal In at 2.82 Å", "from_the_defect_Å": 1.66, "in_the_perfect_film": "O at 1.95, 1.98, 2.00 and 2.05 Å; nearest metal In at 2.78 Å", "moved_from_there_Å": 0.79, "spin_in_s,_p_and_d": {"r²SCAN": "0.088 0.060 0.000", "LAK": "0.093 0.065 -0.002", "HSE06": "0.092 0.061 0.002"}, "isotropic_coupling_MHz": {"r²SCAN": 401, "LAK": 406, "HSE06": 407}, "principal_values_MHz": {"r²SCAN": [390, 392, 421], "LAK": [395, 396, 428], "HSE06": [396, 397, 428]}}, {"nucleus": "¹⁷O of atom 86", "neighbours_(and_how_many_O_each_metal_has)": "In at 2.06 Å (4 O), In at 2.09 Å (6 O), Zn at 2.14 Å (5 O)", "from_the_defect_Å": 3.47, "in_the_perfect_film": "Zn at 2.00 Å (4 O), In at 2.05 Å (5 O), In at 2.12 Å (6 O)", "moved_from_there_Å": 0.88, "spin_in_s,_p_and_d": {"r²SCAN": "0.007 0.118 0.000", "LAK": "0.008 0.118 0.000", "HSE06": "0.009 0.119 0.000"}, "isotropic_coupling_MHz": {"r²SCAN": -64, "LAK": -69, "HSE06": -66}, "principal_values_MHz": {"r²SCAN": [-41, -42, -108], "LAK": [-48, -49, -110], "HSE06": [-43, -44, -112]}}, {"nucleus": "¹¹⁵In of atom 21", "neighbours": "O at 2.06, 2.12, 2.15 and 2.16 Å; nearest metal Zn at 2.82 Å", "from_the_defect_Å": 2.1, "in_the_perfect_film": "O at 2.05, 2.09, 2.13, 2.14 and 2.16 Å; nearest metal Zn at 2.78 Å", "moved_from_there_Å": 0.33, "spin_in_s,_p_and_d": {"r²SCAN": "0.034 0.043 0.023", "LAK": "0.036 0.047 0.021", "HSE06": "0.044 0.046 0.024"}, "isotropic_coupling_MHz": {"r²SCAN": 999, "LAK": 999, "HSE06": 1191}, "principal_values_MHz": {"r²SCAN": [934, 950, 1114], "LAK": [930, 943, 1124], "HSE06": [1120, 1132, 1321]}}, {"nucleus": "¹⁷O of atom 109", "neighbours_(and_how_many_O_each_metal_has)": "Ga at 1.82 Å (4 O), In at 2.11 Å (5 O), In at 2.12 Å (4 O)", "from_the_defect_Å": 2.46, "in_the_perfect_film": "Ga at 1.85 Å (5 O), In at 2.14 Å (5 O), Zn at 2.20 Å (6 O), In at 2.23 Å (5 O)", "moved_from_there_Å": 0.36, "spin_in_s,_p_and_d": {"r²SCAN": "0.004 0.054 0.000", "LAK": "0.004 0.057 0.000", "HSE06": "0.005 0.053 0.000"}, "isotropic_coupling_MHz": {"r²SCAN": -38.7, "LAK": -39.7, "HSE06": -40.9}, "principal_values_MHz": {"r²SCAN": [-28.1, -28.2, -59.8], "LAK": [-29.4, -29.6, -60.1], "HSE06": [-30.2, -30.4, -62.1]}}, {"nucleus": "¹¹⁵In of atom 14", "neighbours": "O at 2.03, 2.11, 2.14, 2.20 and 2.22 Å; nearest metal In at 3.19 Å", "from_the_defect_Å": 4.32, "in_the_perfect_film": "O at 2.06, 2.09, 2.11, 2.19 and 2.24 Å; nearest metal In at 3.14 Å", "moved_from_there_Å": 0.13, "spin_in_s,_p_and_d": {"r²SCAN": "0.002 0.001 0.001", "LAK": "0.002 0.001 0.001", "HSE06": "0.002 0.001 0.001"}, "isotropic_coupling_MHz": {"r²SCAN": 65.2, "LAK": 53.0, "HSE06": 51.4}, "principal_values_MHz": {"r²SCAN": [63.5, 63.8, 68.4], "LAK": [51.1, 51.4, 56.5], "HSE06": [49.8, 50.1, 54.4]}}, {"nucleus": "¹¹⁵In of atom 1", "neighbours": "O at 2.12, 2.14, 2.16, 2.19, 2.27 and 2.34 Å; nearest metal Zn at 2.89 Å", "from_the_defect_Å": 4.63, "in_the_perfect_film": "O at 2.14, 2.14, 2.17, 2.17, 2.29 and 2.33 Å; nearest metal Zn at 2.86 Å", "moved_from_there_Å": 0.11, "spin_in_s,_p_and_d": {"r²SCAN": "0.002 0.000 0.000", "LAK": "0.002 0.000 0.000", "HSE06": "0.002 0.000 0.000"}, "isotropic_coupling_MHz": {"r²SCAN": 56.6, "LAK": 42.2, "HSE06": 51.2}, "principal_values_MHz": {"r²SCAN": [56.0, 56.3, 57.5], "LAK": [41.6, 42.0, 43.1], "HSE06": [50.5, 50.9, 52.1]}}], "ESR_pattern's_standard_deviation_mT": {"whole": {"r²SCAN": 103.5, "LAK": 103.3, "HSE06": 123.0}, "without_the_nucleus_that_adds_most": {"r²SCAN": 11.4, "LAK": 8.6, "HSE06": 9.8}}, "run_times": ["r²SCAN single point with spin, and hyperfine couplings, in VASP (168 atoms): 2,406 s on 16 vCPUs (AMD EPYC).", "LAK single point with spin, and hyperfine couplings, in VASP (168 atoms): 2,698 s on 16 vCPUs (AMD EPYC).", "HSE06 single point with spin, and hyperfine couplings, in VASP (168 atoms): 3,575 s on 32 vCPUs (Intel Xeon)."]}